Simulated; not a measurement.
{"formula": "Y3Sc2Ag3", "space_group": "Immm", "property": "electric field gradients and quadrupole couplings", "method": {"name": "r²SCAN", "program": "dft", "known_error": "In our tests on 74 crystals, 83 quadrupole couplings of various elements lay typically 10% from the measured ones, and within 25% four times in five, though small ones can be far off."}, "notes": ["The gradients are for atoms at rest. Vzz is the tensor's principal value of largest size. A coupling is the size of eQVzz/h, for the isotope's tabulated quadrupole moment Q (Stone, IAEA, INDC(NDS)-0833, 2021). A site's number counts its element's sites in the structure's order."], "caution": "Some of these results are doubtful; see the notes after them.", "structure": {"cell": {"a": 3.571, "b": 5.129, "c": 21.085}, "sites": [["Y", "2a", 0, 0, 0], ["Y", "4j", 0.5, 0, 0.3771], ["Sc", "4i", 0, 0, 0.2326], ["Ag", "2c", 0.5, 0.5, 0], ["Ag", "4j", 0.5, 0, 0.1241]], "relaxed_in": "r²SCAN", "starting_structure": "a calculated one from the Alexandria database"}, "values": {"sites": {"Y1": {"Vzz_1e21_V_per_m2": -2.16, "asymmetry": 0.42}, "Y2": {"Vzz_1e21_V_per_m2": 2.04, "asymmetry": 0.9}, "Sc": {"Vzz_1e21_V_per_m2": 2.77, "asymmetry": 0.44, "Vzz_axis": "along b", "isotope": "45Sc", "quadrupole_coupling_size_MHz": 14.8, "highest_NQR_line_MHz": 3.1}, "Ag1": {"Vzz_1e21_V_per_m2": -0.97, "asymmetry": 0.67}, "Ag2": {"Vzz_1e21_V_per_m2": 1.89, "asymmetry": 1.0}}}, "ground_state": {"method": "r²SCAN", "program": "dft", "energy_above_hull_meV_per_atom": 23, "magnetic_order": "none"}, "notes_on_the_results": {"notes": ["At Y1, Y2, Ag1 and Ag2, a coarser mesh of k-points may change the gradient by up to a quarter, or by 0.04 × 10²¹ V/m² where it is small.", "Where the asymmetry is near 1, Vzz's sign and axis say little."]}, "run_times": {"this_property": ["r²SCAN single point with electric field gradients, 2 runs (8 atoms): 14 s (1,200 k-points) and 23 s (2,160 k-points) on 16 vCPUs (AMD EPYC)."]}}